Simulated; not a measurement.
{"pair": "In–Hf", "atomic_numbers": [49, 72], "series": ["Short-range repulsion between In and another atom", "Short-range repulsion between Hf and another atom"], "about": "The energy of two neutral atoms as they're pushed together, over that of the separate atoms in the same method. It sets how an ion scatters and slows in plasma etching, sputtering and implantation. Each value is that of the lowest electronic state found with the nuclei at rest. A real collision can be too fast to stay in that state, and can eject electrons, and in a solid the neighbours change the last few eV.", "method": "All-electron calculations in PySCF, spin-unrestricted, with scalar relativity (spin-free X2C), Gaussian nuclei, density fitting and no spin–orbit coupling. The basis is Dyall's uncontracted all-electron triple-zeta one, to which we added even-tempered diffuse functions, and d and f functions in its gaps. It has no counterpoise correction. Of the functionals, r²SCAN is the main one, and only ωB97M-V has a term for dispersion.", "search": "At each distance r²SCAN searched the spins and the numbers of filled σ, π, δ and φ orbitals, in the like double-zeta basis, with real orbitals and the symmetry C2v. It moved one electron at a time, tried the neighbouring distances' configurations and orbitals, and tried opposite spins on the two atoms. The other methods ranked up to twelve of its configurations within 2 eV of its lowest, in that basis. Its own lowest few and each of theirs were then run in the triple-zeta basis, where each method gives its lowest. They all start from r²SCAN's orbitals, so they can miss a state that it puts higher or lacks, as where Hartree–Fock would part the two spins further, or slide into another of the same symmetry. No solution's stability was tested, so one may be a saddle point, and too high. For each free atom, up to eight within 2 eV were run in every method. A d-block atom was also run from every high-spin filling of its s and d orbitals, and of their hybrids. Under about 100 eV, Hartree–Fock then made a like search of its own for the pair, and gives the lower of its two results. MP2 and CCSD(T) weren't run on that search's states.", "correlated_methods": "CCSD(T) is unrestricted MP2 in the triple-zeta basis, plus the difference between CCSD(T) and MP2 in the double-zeta one, without its highest empty orbitals. For the pair it's the lowest over the configurations that are lowest in r²SCAN, ωB97M-V or MP2. A run with an amplitude over 0.6 has broken down, and isn't counted, for the pair or for an atom. CCSD(T) also needs the same Hartree–Fock determinant in both bases. So under 100 eV it isn't given where a jump in the difference between their MP2 correlation energies suggests otherwise, as at about 0.2% of points. MP2 and CCSD(T) correlate the outer 37 of the 121 electrons, and are given only at distances where a gap still lies between those and the rest. In MP2 tests of four heavy pairs that freeze shallow shells, that raised the repulsion by up to 4% at 20 to 110 eV, and by up to 16% at a few eV.", "formulas": "ZBL, Kr–C and Molière aren't calculations of this pair. They're the general screened Coulomb formulas that simulators of sputtering and implantation use, with the last two on Firsov's screening length, as in SDTrimSP's manual (Mutzke et al., report IPP 2019-02).", "numerical_checks": "A sample of 89 pairs was searched again, about twice as widely. Atoms with open d shells are the hardest to search, and there is one such atom in 39 of those pairs, and two in 14. Of the sample's 1845 distances, the second search was over 0.05 eV lower at 5 (at worst by 0.08 eV, for Mg–La at 2.2 Å, or 4% of its energy of 2.11 eV), and the first at 4 (at worst by 0.12 eV, for Br–Zr at 2 Å, or 7.1% of its energy of -1.67 eV). At 24 test geometries of 12 pairs, a much finer grid, exact integrals on the same density, and dropping fewer nearly dependent functions each moved r²SCAN's repulsion by at most 0.004 eV, and at most 0.7%.", "lab_check": "This sort of pair hasn't been checked against measurements, which we have only for pairs of noble gases. Pairs of noble gases missed our check against 26 curves of 14 pairs, which were fitted to the scattering of fast beams between 1954 and 1974, and mostly come from one review (Leonas, Sov. Phys. Usp. 15, 266 (1973)). At the middles of those curves, from 0.4 to 78 eV, r²SCAN's closest approach is off by a mean 5.4% (the mark was 5%, the signed mean is +3.7% and the worst 13%), CCSD(T)'s by 5.4% and the ZBL formula's by 9.7%. In its changes between pairs, of a mean 0.61 Å, r²SCAN is off by 21% (the mark was a third), with the right sign in 219 of the 222 over 0.1 Å.", "doubts": ["All the methods lack spin–orbit coupling, which is strong in Hf. In rough tests of six pairs with W, Pt, Pb or Bi (smeared r²SCAN without spin, in the double-zeta basis), it raised the repulsion by 8 to 48% at 2 to 5 eV, and moved it by up to 5% near 35 eV, and by at most 0.6% over 200 eV. So the last few eV are probably too low, and the free atom's spin needn't be the real one's.", "Some of these results are doubtful; see the notes after them."], "free_atoms_in_r²SCAN": {"In": {"spin": 1, "highest_filled_level_eV": -3.06}, "Hf": {"spin": 2, "highest_filled_level_eV": -3.78}}, "energies_eV": [{"distance_Å": 0.4, "r²SCAN": 7875.1, "LDA": 7855.8, "PBE0": 7870.2, "ωB97M-V": 7875.5, "Hartree–Fock": 7880.3, "ZBL": 8644.6, "Kr–C": 7605.6, "Molière": 9173.4}, {"distance_Å": 0.45, "r²SCAN": 5424.6, "LDA": 5409.9, "PBE0": 5421.0, "ωB97M-V": 5425.2, "Hartree–Fock": 5426.8, "MP2": 5429.5, "CCSD(T)": 5429.6, "ZBL": 6096.6, "Kr–C": 5300.4, "Molière": 6643.9}, {"distance_Å": 0.5, "r²SCAN": 3831.7, "LDA": 3820.0, "PBE0": 3829.5, "ωB97M-V": 3833.0, "Hartree–Fock": 3834.7, "ZBL": 4398.5, "Kr–C": 3777.6, "Molière": 4885.0}, {"distance_Å": 0.6, "r²SCAN": 2066.8, "LDA": 2058.5, "PBE0": 2065.9, "ωB97M-V": 2068.7, "Hartree–Fock": 2070.3, "ZBL": 2413.3, "Kr–C": 2023.3, "Molière": 2727.1}, {"distance_Å": 0.7, "r²SCAN": 1181.3, "LDA": 1174.9, "PBE0": 1181.0, "ωB97M-V": 1183.4, "Hartree–Fock": 1186.5, "ZBL": 1396.0, "Kr–C": 1142.8, "Molière": 1568.9}, {"distance_Å": 0.8, "r²SCAN": 691.7, "LDA": 686.9, "PBE0": 692.0, "ωB97M-V": 693.9, "Hartree–Fock": 697.0, "ZBL": 840.1, "Kr–C": 670.3, "Molière": 922.0}, {"distance_Å": 0.9, "r²SCAN": 417.8, "LDA": 414.0, "PBE0": 418.2, "ωB97M-V": 419.7, "Hartree–Fock": 422.4, "ZBL": 521.7, "Kr–C": 404.0, "Molière": 550.5}, {"distance_Å": 1.0, "r²SCAN": 261.6, "LDA": 258.6, "PBE0": 262.2, "ωB97M-V": 263.4, "Hartree–Fock": 265.7, "MP2": 260.5, "CCSD(T)": 262.7, "ZBL": 332.8, "Kr–C": 248.3, "Molière": 332.8}, {"distance_Å": 1.1, "r²SCAN": 168.7, "LDA": 166.1, "PBE0": 169.2, "ωB97M-V": 170.3, "Hartree–Fock": 172.5, "MP2": 167.8, "CCSD(T)": 169.7, "ZBL": 217.3, "Kr–C": 154.9, "Molière": 203.3}, {"distance_Å": 1.2, "r²SCAN": 110.9, "LDA": 108.5, "PBE0": 111.3, "ωB97M-V": 112.3, "Hartree–Fock": 114.4, "MP2": 110.2, "CCSD(T)": 111.9, "ZBL": 144.9, "Kr–C": 97.74, "Molière": 125.2}, {"distance_Å": 1.3, "r²SCAN": 73.66, "LDA": 71.6, "PBE0": 74.1, "ωB97M-V": 74.95, "Hartree–Fock": 77.01, "MP2": 73.24, "CCSD(T)": 74.7, "ZBL": 98.43, "Kr–C": 62.21, "Molière": 77.62}, {"distance_Å": 1.4, "r²SCAN": 49.39, "LDA": 47.6, "PBE0": 49.84, "ωB97M-V": 50.6, "Hartree–Fock": 52.54, "MP2": 49.12, "CCSD(T)": 50.42, "ZBL": 68.06, "Kr–C": 39.88, "Molière": 48.42}, {"distance_Å": 1.5, "r²SCAN": 33.29, "LDA": 31.66, "PBE0": 33.81, "ωB97M-V": 34.37, "Hartree–Fock": 36.32, "MP2": 33.22, "CCSD(T)": 34.29, "ZBL": 47.8, "Kr–C": 25.71, "Molière": 30.36}, {"distance_Å": 1.6, "r²SCAN": 22.37, "LDA": 20.75, "PBE0": 22.88, "ωB97M-V": 23.23, "Hartree–Fock": 25.43, "MP2": 22.46, "CCSD(T)": 23.13, "ZBL": 34.04, "Kr–C": 16.66, "Molière": 19.12}, {"distance_Å": 1.8, "r²SCAN": 9.806, "LDA": 8.331, "PBE0": 10.13, "ωB97M-V": 10.36, "Hartree–Fock": 12.68, "MP2": 10.03, "CCSD(T)": 10.29, "ZBL": 17.89, "Kr–C": 7.08, "Molière": 7.67}, {"distance_Å": 2.0, "r²SCAN": 3.732, "LDA": 2.419, "PBE0": 3.953, "ωB97M-V": 4.152, "Hartree–Fock": 5.966, "MP2": 4.04, "CCSD(T)": 4.028, "ZBL": 9.775, "Kr–C": 3.047, "Molière": 3.115}, {"distance_Å": 2.2, "r²SCAN": 0.789, "LDA": -0.36, "PBE0": 0.951, "ωB97M-V": 1.184, "Hartree–Fock": 2.514, "MP2": 0.836, "CCSD(T)": 0.898, "ZBL": 5.497, "Kr–C": 1.325, "Molière": 1.278}, {"distance_Å": 2.4, "r²SCAN": -0.633, "LDA": -1.591, "PBE0": -0.581, "ωB97M-V": -0.319, "Hartree–Fock": 0.797, "MP2": -0.783, "CCSD(T)": -0.563, "ZBL": 3.159, "Kr–C": 0.581, "Molière": 0.529}, {"distance_Å": 2.6, "r²SCAN": -1.309, "LDA": -2.199, "PBE0": -1.285, "ωB97M-V": -0.993, "Hartree–Fock": -0.09, "MP2": -1.064, "CCSD(T)": -1.265, "ZBL": 1.844, "Kr–C": 0.257, "Molière": 0.22}], "closest_approach": {"about": "The turning point of a head-on collision with that energy in the centre-of-mass frame, by interpolating each method's energies.", "values": [{"energy_eV": 1, "distance_Å": {"r²SCAN": 2.179, "LDA": 2.083, "PBE0": 2.195, "ωB97M-V": 2.218, "Hartree–Fock": 2.371, "MP2": 2.186, "CCSD(T)": 2.19, "ZBL": 2.833, "Kr–C": 2.268, "Molière": 2.255}, "formulas'_errors_in_%_of_r²SCAN's_distance": {"ZBL": 30.0, "Kr–C": 4.1, "Molière": 3.5}, "of_the_methods_but_Hartree–Fock": {"spread_in_%_of_r²SCAN's_distance": 6.2, "against_ZBL": "all stop the atoms closer together"}}, {"energy_eV": 3, "distance_Å": {"r²SCAN": 2.038, "LDA": 1.972, "PBE0": 2.05, "ωB97M-V": 2.062, "Hartree–Fock": 2.162, "MP2": 2.052, "CCSD(T)": 2.051, "ZBL": 2.419, "Kr–C": 2.004, "Molière": 2.008}, "formulas'_errors_in_%_of_r²SCAN's_distance": {"ZBL": 18.7, "Kr–C": -1.7, "Molière": -1.5}, "of_the_methods_but_Hartree–Fock": {"spread_in_%_of_r²SCAN's_distance": 4.4, "against_ZBL": "all stop the atoms closer together"}}, {"energy_eV": 10, "distance_Å": {"r²SCAN": 1.795, "LDA": 1.762, "PBE0": 1.803, "ωB97M-V": 1.808, "Hartree–Fock": 1.865, "MP2": 1.801, "CCSD(T)": 1.807, "ZBL": 1.992, "Kr–C": 1.719, "Molière": 1.742}, "formulas'_errors_in_%_of_r²SCAN's_distance": {"ZBL": 11.0, "Kr–C": -4.3, "Molière": -3.0}, "of_the_methods_but_Hartree–Fock": {"spread_in_%_of_r²SCAN's_distance": 2.6, "against_ZBL": "all stop the atoms closer together"}}, {"energy_eV": 30, "distance_Å": {"r²SCAN": 1.526, "LDA": 1.513, "PBE0": 1.531, "ωB97M-V": 1.535, "Hartree–Fock": 1.553, "MP2": 1.526, "CCSD(T)": 1.534, "ZBL": 1.638, "Kr–C": 1.465, "Molière": 1.503}, "formulas'_errors_in_%_of_r²SCAN's_distance": {"ZBL": 7.3, "Kr–C": -4.0, "Molière": -1.6}, "of_the_methods_but_Hartree–Fock": {"spread_in_%_of_r²SCAN's_distance": 1.4, "against_ZBL": "all stop the atoms closer together"}}, {"energy_eV": 100, "distance_Å": {"r²SCAN": 1.225, "LDA": 1.22, "PBE0": 1.226, "ωB97M-V": 1.228, "Hartree–Fock": 1.234, "MP2": 1.224, "CCSD(T)": 1.228, "ZBL": 1.296, "Kr–C": 1.195, "Molière": 1.247}, "formulas'_errors_in_%_of_r²SCAN's_distance": {"ZBL": 5.8, "Kr–C": -2.5, "Molière": 1.8}, "of_the_methods_but_Hartree–Fock": {"spread_in_%_of_r²SCAN's_distance": 0.7, "against_ZBL": "all stop the atoms closer together"}}, {"energy_eV": 300, "distance_Å": {"r²SCAN": 0.97, "LDA": 0.968, "PBE0": 0.97, "ωB97M-V": 0.971, "Hartree–Fock": 0.973, "ZBL": 1.024, "Kr–C": 0.961, "Molière": 1.021}, "formulas'_errors_in_%_of_r²SCAN's_distance": {"ZBL": 5.5, "Kr–C": -1.0, "Molière": 5.2}, "of_the_methods_but_Hartree–Fock": {"spread_in_%_of_r²SCAN's_distance": 0.4, "against_ZBL": "all stop the atoms closer together"}}, {"energy_eV": 1000, "distance_Å": {"r²SCAN": 0.731, "LDA": 0.73, "PBE0": 0.731, "ωB97M-V": 0.731, "Hartree–Fock": 0.732, "ZBL": 0.765, "Kr–C": 0.724, "Molière": 0.785}, "formulas'_errors_in_%_of_r²SCAN's_distance": {"ZBL": 4.7, "Kr–C": -0.8, "Molière": 7.4}, "of_the_methods_but_Hartree–Fock": {"spread_in_%_of_r²SCAN's_distance": 0.2, "against_ZBL": "all stop the atoms closer together"}}, {"energy_eV": 3000, "distance_Å": {"r²SCAN": 0.538, "LDA": 0.537, "PBE0": 0.538, "ωB97M-V": 0.538, "Hartree–Fock": 0.538, "ZBL": 0.563, "Kr–C": 0.536, "Molière": 0.583}, "formulas'_errors_in_%_of_r²SCAN's_distance": {"ZBL": 4.6, "Kr–C": -0.4, "Molière": 8.4}, "of_the_methods_but_Hartree–Fock": {"spread_in_%_of_r²SCAN's_distance": 0.1, "against_ZBL": "all stop the atoms closer together"}}]}, "momentum_transfer_cross_section": {"about": "The classical scattering integral of 1 − cos θ over the impact area, at that energy in the centre-of-mass frame, by our own quadrature. A calculated curve counts only where it's positive, so the pair's attraction is left out. The nuclear stopping is the energy that the moving atom loses to one at rest, integrated over the impact area, and so is that area times half its loss in a head-on collision. It's for the elements' mean masses, and leaves out electronic stopping.", "values": [{"energy_eV": 100, "area_Å²": {"r²SCAN": 5.43, "LDA": 5.38, "PBE0": 5.44, "ωB97M-V": 5.46, "Hartree–Fock": 5.51, "MP2": 5.41, "CCSD(T)": 5.46, "ZBL": 6.05, "Kr–C": 5.06, "Molière": 5.45}, "formulas'_errors_in_%_of_r²SCAN's_area": {"ZBL": 11.6, "Kr–C": -6.6, "Molière": 0.4}, "nuclear_stopping": {"In on Hf": {"energy_in_the_laboratory_eV": 164, "eV_Å²": {"r²SCAN": 425.0, "ZBL": 474.0}}, "Hf on In": {"energy_in_the_laboratory_eV": 255, "eV_Å²": {"r²SCAN": 660.0, "ZBL": 737.0}}}}, {"energy_eV": 300, "area_Å²": {"r²SCAN": 3.47, "LDA": 3.45, "PBE0": 3.47, "ωB97M-V": 3.48, "Hartree–Fock": 3.49, "ZBL": 3.84, "Kr–C": 3.36, "Molière": 3.74}, "formulas'_errors_in_%_of_r²SCAN's_area": {"ZBL": 10.9, "Kr–C": -3.1, "Molière": 7.8}, "nuclear_stopping": {"In on Hf": {"energy_in_the_laboratory_eV": 493, "eV_Å²": {"r²SCAN": 814.0, "ZBL": 903.0}}, "Hf on In": {"energy_in_the_laboratory_eV": 766, "eV_Å²": {"r²SCAN": 1270.0, "ZBL": 1400.0}}}}, {"energy_eV": 1000, "area_Å²": {"r²SCAN": 2.0, "LDA": 2.0, "PBE0": 2.0, "ωB97M-V": 2.01, "Hartree–Fock": 2.01, "ZBL": 2.21, "Kr–C": 1.97, "Molière": 2.29}, "formulas'_errors_in_%_of_r²SCAN's_area": {"ZBL": 10.2, "Kr–C": -1.4, "Molière": 14.2}, "nuclear_stopping": {"In on Hf": {"energy_in_the_laboratory_eV": 1643, "eV_Å²": {"r²SCAN": 1570.0, "ZBL": 1730.0}}, "Hf on In": {"energy_in_the_laboratory_eV": 2555, "eV_Å²": {"r²SCAN": 2440.0, "ZBL": 2690.0}}}}, {"energy_eV": 3000, "area_Å²": {"r²SCAN": 1.13, "LDA": 1.13, "PBE0": 1.13, "ωB97M-V": 1.13, "Hartree–Fock": 1.13, "ZBL": 1.24, "Kr–C": 1.12, "Molière": 1.33}, "formulas'_errors_in_%_of_r²SCAN's_area": {"ZBL": 9.3, "Kr–C": -1.2, "Molière": 17.2}, "nuclear_stopping": {"In on Hf": {"energy_in_the_laboratory_eV": 4930, "eV_Å²": {"r²SCAN": 2660.0, "ZBL": 2910.0}}, "Hf on In": {"energy_in_the_laboratory_eV": 7664, "eV_Å²": {"r²SCAN": 4130.0, "ZBL": 4520.0}}}}]}, "electronic_states": {"about": "In r²SCAN. The screening is the energy as a share of the bare nuclei's repulsion. The spin is the excess of electrons with one spin over those with the other, or 2S. Where S² is well over S(S + 1), the determinant mixes several spin states, and its spin needn't be the true ground state's. Other methods' spins are given where their lowest configuration's differs. A dipole is positive if the second atom's end is. The next configuration's energy is over the lowest's, and is given only where one that was run lies within 1 eV. It has to differ in its numbers of σ, π, δ or φ electrons, or of doubly filled orbitals.", "values": [{"distance_Å": 0.4, "screening": 0.062, "electrons": "43 σ, 50 π, 24 δ, 4 φ", "spin": 3, "S²": 3.76, "highest_filled_level_eV": -4.63, "dipole_D": 1.26, "next_configuration_eV": 0.15, "starts_tried": 16}, {"distance_Å": 0.45, "screening": 0.0481, "electrons": "43 σ, 50 π, 24 δ, 4 φ", "spin": 3, "S²": 3.76, "highest_filled_level_eV": -4.28, "dipole_D": 0.71, "next_configuration_eV": 0.54, "starts_tried": 22}, {"distance_Å": 0.5, "screening": 0.0377, "electrons": "43 σ, 50 π, 24 δ, 4 φ", "spin": 3, "S²": 3.76, "highest_filled_level_eV": -3.7, "dipole_D": 2.3, "next_configuration_eV": 0.44, "starts_tried": 22}, {"distance_Å": 0.6, "screening": 0.0244, "electrons": "43 σ, 51 π, 23 δ, 4 φ", "spin": 3, "S²": 3.79, "highest_filled_level_eV": -3.61, "dipole_D": 4.83, "spin_in_other_methods": {"Hartree–Fock": 5}, "next_configuration_eV": 0.1, "starts_tried": 25}, {"distance_Å": 0.7, "screening": 0.0163, "electrons": "44 σ, 50 π, 23 δ, 4 φ", "spin": 3, "S²": 3.77, "highest_filled_level_eV": -4.0, "dipole_D": 4.64, "spin_in_other_methods": {"Hartree–Fock": 5}, "next_configuration_eV": 0.51, "starts_tried": 29}, {"distance_Å": 0.8, "screening": 0.0109, "electrons": "44 σ, 50 π, 23 δ, 4 φ", "spin": 3, "S²": 3.83, "highest_filled_level_eV": -3.58, "dipole_D": 3.85, "spin_in_other_methods": {"Hartree–Fock": 5}, "next_configuration_eV": 0.16, "starts_tried": 24}, {"distance_Å": 0.9, "screening": 0.0074, "electrons": "44 σ, 51 π, 22 δ, 4 φ", "spin": 3, "S²": 3.77, "highest_filled_level_eV": -3.96, "dipole_D": 5.09, "spin_in_other_methods": {"Hartree–Fock": 5}, "next_configuration_eV": 0.02, "starts_tried": 22}, {"distance_Å": 1.0, "screening": 0.00515, "electrons": "45 σ, 50 π, 22 δ, 4 φ", "spin": 5, "S²": 8.76, "highest_filled_level_eV": -4.37, "dipole_D": 0.82, "spin_in_other_methods": {"ωB97M-V": 3}, "next_configuration_eV": 0.23, "starts_tried": 20}, {"distance_Å": 1.1, "screening": 0.00365, "electrons": "45 σ, 50 π, 22 δ, 4 φ", "spin": 5, "S²": 8.76, "highest_filled_level_eV": -4.53, "dipole_D": 1.42, "next_configuration_eV": 0.51, "starts_tried": 17}, {"distance_Å": 1.2, "screening": 0.00262, "electrons": "45 σ, 50 π, 22 δ, 4 φ", "spin": 5, "S²": 8.76, "highest_filled_level_eV": -4.65, "dipole_D": 2.01, "next_configuration_eV": 0.67, "starts_tried": 17}, {"distance_Å": 1.3, "screening": 0.00189, "electrons": "45 σ, 50 π, 22 δ, 4 φ", "spin": 5, "S²": 8.76, "highest_filled_level_eV": -4.57, "dipole_D": 2.39, "next_configuration_eV": 0.55, "starts_tried": 17}, {"distance_Å": 1.4, "screening": 0.00136, "electrons": "45 σ, 50 π, 22 δ, 4 φ", "spin": 5, "S²": 8.76, "highest_filled_level_eV": -4.14, "dipole_D": 2.48, "next_configuration_eV": 0.23, "starts_tried": 19}, {"distance_Å": 1.5, "screening": 0.000983, "electrons": "45 σ, 51 π, 21 δ, 4 φ", "spin": 3, "S²": 3.77, "highest_filled_level_eV": -4.07, "dipole_D": 3.53, "spin_in_other_methods": {"Hartree–Fock": 5}, "next_configuration_eV": 0.11, "starts_tried": 21}, {"distance_Å": 1.6, "screening": 0.000704, "electrons": "45 σ, 51 π, 21 δ, 4 φ", "spin": 3, "S²": 3.78, "highest_filled_level_eV": -3.99, "dipole_D": 3.21, "spin_in_other_methods": {"LDA": 1, "PBE0": 1, "ωB97M-V": 1, "Hartree–Fock": 5, "CCSD(T)": 1}, "next_configuration_eV": 0.17, "starts_tried": 19}, {"distance_Å": 1.8, "screening": 0.000347, "electrons": "45 σ, 52 π, 20 δ, 4 φ", "spin": 1, "S²": 0.85, "highest_filled_level_eV": -4.19, "dipole_D": 2.86, "spin_in_other_methods": {"Hartree–Fock": 3}, "next_configuration_eV": 0.01, "starts_tried": 24}, {"distance_Å": 2.0, "screening": 0.000147, "electrons": "46 σ, 51 π, 20 δ, 4 φ", "spin": 1, "S²": 1.27, "highest_filled_level_eV": -4.3, "dipole_D": 1.32, "spin_in_other_methods": {"Hartree–Fock": 5}, "next_configuration_eV": 0.19, "starts_tried": 23}, {"distance_Å": 2.2, "screening": 3.42e-05, "electrons": "46 σ, 51 π, 20 δ, 4 φ", "spin": 1, "S²": 1.15, "highest_filled_level_eV": -4.09, "dipole_D": 1.15, "spin_in_other_methods": {"Hartree–Fock": 5}, "next_configuration_eV": 0.13, "starts_tried": 24}, {"distance_Å": 2.4, "screening": -2.99e-05, "electrons": "46 σ, 50 π, 21 δ, 4 φ", "spin": 3, "S²": 4.1, "highest_filled_level_eV": -3.91, "dipole_D": 0.75, "spin_in_other_methods": {"MP2": 1, "CCSD(T)": 1}, "next_configuration_eV": 0.08, "starts_tried": 22}, {"distance_Å": 2.6, "screening": -6.7e-05, "electrons": "46 σ, 50 π, 21 δ, 4 φ", "spin": 3, "S²": 4.02, "highest_filled_level_eV": -3.85, "dipole_D": 0.92, "next_configuration_eV": 0.09, "starts_tried": 20}]}, "convergence_with_the_basis": [{"distance_Å": 0.5, "r²SCAN_eV": {"double_zeta": 3869.4, "triple_zeta": 3831.7, "quadruple_zeta": 3820.3}, "triple_over_quadruple_in_%": 0.3}, {"distance_Å": 1.0, "r²SCAN_eV": {"double_zeta": 268.0, "triple_zeta": 261.6, "quadruple_zeta": 259.9}, "triple_over_quadruple_in_%": 0.7}, {"distance_Å": 1.5, "r²SCAN_eV": {"double_zeta": 33.7, "triple_zeta": 33.29, "quadruple_zeta": 32.95}, "triple_over_quadruple_in_%": 1.0}, {"distance_Å": 2.0, "r²SCAN_eV": {"double_zeta": 3.761, "triple_zeta": 3.732, "quadruple_zeta": 3.694}, "triple_over_quadruple_in_%": 1.0}], "against_VASP": {"about": "How close VASP's PAW files can come. These are other runs than those above: r²SCAN without spin and with Fermi smearing of 0.3 eV, for the pair and its atoms, so that both codes treat spin and occupations alike. The values are free energies. VASP had its PBE-made files, a cubic box of 11 Å and the stated cutoff. Its error is against PySCF with all electrons, and includes those of its frozen cores, its overlapping spheres, its cutoff and its box, and that of PySCF's basis. The box's reached 3.5% in tests with Cs, at 3 eV. VASP's error is given as a percentage only where the all-electron repulsion is over 3 eV. A null is a run that didn't converge or finish, as VASP's may not where its spheres overlap far.", "values": [{"distance_Å": 1.1, "all_electrons_eV": 169.4, "VASP_eV": {"In and Hf at 400 eV": 32.89, "In_d and Hf_pv at 400 eV": 110.0, "In_sv_GW and Hf_sv_GW at 900 eV": 183.5}, "error_in_%": {"In and Hf at 400 eV": -80.6, "In_d and Hf_pv at 400 eV": -35.1, "In_sv_GW and Hf_sv_GW at 900 eV": 8.3}}, {"distance_Å": 1.2, "all_electrons_eV": 111.6, "VASP_eV": {"In and Hf at 400 eV": 26.96, "In_d and Hf_pv at 400 eV": 77.42, "In_sv_GW and Hf_sv_GW at 900 eV": 119.4}, "error_in_%": {"In and Hf at 400 eV": -75.8, "In_d and Hf_pv at 400 eV": -30.6, "In_sv_GW and Hf_sv_GW at 900 eV": 7.0}}, {"distance_Å": 1.3, "all_electrons_eV": 74.3, "VASP_eV": {"In and Hf at 400 eV": 22.13, "In_d and Hf_pv at 400 eV": 55.09, "In_sv_GW and Hf_sv_GW at 900 eV": 78.19}, "error_in_%": {"In and Hf at 400 eV": -70.2, "In_d and Hf_pv at 400 eV": -25.9, "In_sv_GW and Hf_sv_GW at 900 eV": 5.2}}, {"distance_Å": 1.4, "all_electrons_eV": 49.7, "VASP_eV": {"In and Hf at 400 eV": 18.03, "In_d and Hf_pv at 400 eV": 39.17, "In_sv_GW and Hf_sv_GW at 900 eV": 51.62}, "error_in_%": {"In and Hf at 400 eV": -63.7, "In_d and Hf_pv at 400 eV": -21.2, "In_sv_GW and Hf_sv_GW at 900 eV": 3.9}}, {"distance_Å": 1.5, "all_electrons_eV": 33.27, "VASP_eV": {"In and Hf at 400 eV": 14.46, "In_d and Hf_pv at 400 eV": 27.74, "In_sv_GW and Hf_sv_GW at 900 eV": 34.25}, "error_in_%": {"In and Hf at 400 eV": -56.5, "In_d and Hf_pv at 400 eV": -16.6, "In_sv_GW and Hf_sv_GW at 900 eV": 2.9}}, {"distance_Å": 1.6, "all_electrons_eV": 22.2, "VASP_eV": {"In and Hf at 400 eV": 11.32, "In_d and Hf_pv at 400 eV": 19.45, "In_sv_GW and Hf_sv_GW at 900 eV": 22.68}, "error_in_%": {"In and Hf at 400 eV": -49.0, "In_d and Hf_pv at 400 eV": -12.4, "In_sv_GW and Hf_sv_GW at 900 eV": 2.2}}, {"distance_Å": 1.8, "all_electrons_eV": 9.52, "VASP_eV": {"In and Hf at 400 eV": 6.109, "In_d and Hf_pv at 400 eV": 8.931, "In_sv_GW and Hf_sv_GW at 900 eV": 9.552}, "error_in_%": {"In and Hf at 400 eV": -35.8, "In_d and Hf_pv at 400 eV": -6.2, "In_sv_GW and Hf_sv_GW at 900 eV": 0.3}}, {"distance_Å": 2.0, "all_electrons_eV": 3.488, "VASP_eV": {"In and Hf at 400 eV": 2.457, "In_d and Hf_pv at 400 eV": 3.367, "In_sv_GW and Hf_sv_GW at 900 eV": 3.42}, "error_in_%": {"In and Hf at 400 eV": -29.6, "In_d and Hf_pv at 400 eV": -3.5, "In_sv_GW and Hf_sv_GW at 900 eV": -2.0}}, {"distance_Å": 2.2, "all_electrons_eV": 0.577, "VASP_eV": {"In and Hf at 400 eV": 0.27, "In_d and Hf_pv at 400 eV": 0.538, "In_sv_GW and Hf_sv_GW at 900 eV": 0.528}}, {"distance_Å": 2.4, "all_electrons_eV": -0.791, "VASP_eV": {"In and Hf at 400 eV": -0.873, "In_d and Hf_pv at 400 eV": -0.802, "In_sv_GW and Hf_sv_GW at 900 eV": -0.809}}]}, "notes_on_the_results": {"doubts": ["At 1.8, 2.2 Å a coupled-cluster amplitude is over 0.25, so one determinant describes the pair poorly, and MP2 and CCSD(T) are less sure there."]}, "run_times": ["a free atom's levels in PySCF, in r²SCAN and then Hartree–Fock, to choose its frozen core, 2 runs (1 atoms): 3 to 20 s each on 16 vCPUs (AMD EPYC).", "all-electron runs of a free atom in PySCF: a search of its configurations in r²SCAN, and then LDA, PBE0, ωB97M-V, Hartree–Fock, MP2 and CCSD(T), 2 runs (1 atoms): 30 to 657 s each on 16 vCPUs (AMD EPYC).", "all-electron runs of the pair at each distance in PySCF: a search of its configurations in r²SCAN, and then LDA, PBE0, ωB97M-V, Hartree–Fock, MP2 and CCSD(T) (2 atoms): 17,684 s on 32 vCPUs (Intel Xeon).", "a search of the pair's configurations, in all-electron Hartree–Fock in PySCF (2 atoms): 10,298 s on 32 vCPUs (Intel Xeon).", "all-electron runs of a free atom in PySCF, from each high-spin filling of its s and d orbitals: r²SCAN, LDA, PBE0, ωB97M-V, Hartree–Fock, MP2 and CCSD(T) (1 atoms): 282 s on 16 vCPUs (AMD EPYC).", "all-electron r²SCAN single points without spin in PySCF, of the pair and its atoms (2 atoms): 432 s on 16 vCPUs (AMD EPYC)."]}